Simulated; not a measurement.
{"formula": "Ti2NbFe5B2", "space_group": "P4/mbm", "property": "optical response and colour of a metal", "method": {"name": "r²SCAN", "program": "dft", "known_error": "In our tests on 21 metals, its reflectance near 633 nm missed the measured one by 4 percentage points in the median, but by 19 to 28 in copper, TiN and AuAl₂, and in an earlier test by 38 in VN."}, "notes": ["The spectrum is that of independent particles, without local fields or spin–orbit coupling. The free electrons' damping isn't calculated, but taken as 0.1 eV. The transitions between bands are smeared by 0.1 eV, and their lifetimes, which would smooth peaks and dips, are left out.", "A reflectance is a flat surface's at normal incidence, and the colour is that of its mirror reflection in daylight. They and ε are means over polarisations. The film is free-standing and has that mean ε, and the sunlight is AM1.5G. The sphere is far smaller than the wavelength, and a value for a range is a mean over photon energy.", "The lowest plasmon is taken as the first energy at which ε₁ rises through zero with an ε₂ under 2, or under 5 if that zero is sharp. The strongest peak of energy loss can lie far higher. Over 8 eV ε₁ often grazes zero, so the plasmon can be many eV wide, and another zero could have counted. Its energy hasn't been tested against measurement.", "The remaining notes are on the crystal's structure and ground state.", "r²SCAN puts the magnetic metals Cr, Fe and Co too low in energy beside many of their compounds, so one that has been made can seem unstable, most of all where that element is among its competing phases."], "structure": {"cell": {"a": 8.67, "c": 2.903}, "sites": [["Ti", "4g", 0.174, 0.674, 0], ["Nb", "2a", 0, 0, 0], ["Fe", "2c", 0, 0.5, 0.5], ["Fe", "8j", 0.0705, 0.2212, 0.5], ["B", "4g", 0.3797, 0.8797, 0]], "relaxed_in": "r²SCAN", "starting_structure": "a calculated one from the Alexandria database"}, "values": {"unscreened_plasma_energy_of_free_electrons_eV": 1.97, "least_unscreened_plasma_energy_over_polarisations_eV": 1.79, "polarisation_of_plasmon_and_onset": "along c", "lowest_plasmon_eV": 16.86, "interband_onset_eV": null, "reflectance_percent": {"450 nm": 57, "550 nm": 60, "633 nm": 60, "650 nm": 60}, "permittivity_at_633_nm": {"ε1": 17, "ε2": 40}, "interband_ε2": {"0.5 eV": 23, "0.75 eV": 15, "1 eV": 18, "1.25 eV": 26, "1.5 eV": 30, "2 eV": 40, "3 eV": 25, "5 eV": 11}, "colour_CIELAB": {"L*": 82, "a*": -1, "b*": 2, "C*": 3}, "sunlight_absorbed_by_an_opaque_piece_percent": 43, "daylight_through_a_10_nm_film_percent": 11, "width_of_hyperbolic_range_eV": 0.0, "absorption_of_a_small_sphere_in_water_um2_per_um3": {"400 to 700 nm": 7.8, "700 to 1350 nm": 1.8}, "mean_interband_ε2_from_800_to_2500_nm": 22}, "ground_state": {"method": "r²SCAN", "program": "dft", "energy_above_hull_meV_per_atom": 202, "magnetic_order": "none"}, "notes_on_the_results": {"notes": ["The free electrons' plasma energy is 1.97 eV (1.8 across c and 2.3 along c). The plasmon is given for light polarised along c, where the crystal conducts best. That polarisation's ε₁ first rises through zero at 0.33 eV, but with an ε₂ of 27 that is too damped to count as a plasmon. The lowest zero that is sharp, or has little loss, is the plasmon at 16.86 eV.", "Up to 8 eV, the mean ε₂ of the transitions between bands has a local peak of 40 at 1.9 eV. For light polarised along c, the ε₂ of the transitions between bands is already over 1 at 0.3 eV, the lowest energy that is looked at, so no onset is given. A clear window, in which it stays under 1 just above the plasmon, is looked for only where the plasmon lies under 5 eV.", "At 633 nm, depending on the polarisation, it reflects 61% across c and 58% along c, a contrast of 3 points.", "The absorption of a small sphere of it in water has no strong, clear peak between 0.5 and 5 eV, but rises to 46 μm² per μm³ by 5 eV. The sphere's plasmon needs ε₁ near −3.5 and a small ε₂.", "From 3.46 eV to 3.95 eV, ε₁ is negative for one polarisation and positive for another, and that is the widest of several such stretches. But to count as hyperbolic it has to be larger in size than ε₂ in both, and no such range is 0.05 eV wide. Within that stretch it comes nearest at 3.84 eV, where ε is −2.9 + 22i across c and 2.1 + 27i along c."]}, "run_times": {"this_property": ["r²SCAN single point with independent-particle optics (20 atoms, 288 k-points, 144-point k-mesh for the optics, 276 bands, k·p interpolation between the k-points): 4.7 min on 4 vCPUs (Intel Xeon)."]}}